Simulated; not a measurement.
{"formula": "NiGeTe4", "space_group": "P2/m", "property": "one free layer's structure and bands, and the energy to peel it off the crystal", "method": {"name": "r²SCAN+rVV10", "program": "dft", "known_error": "In our tests its exfoliation energies lay within the wide scatter of measurements for three crystals and 35% under the one measurement for a fourth, and of gapless layers only graphene has been compared, whose work function it put 0.3 eV too low."}, "notes": ["Energies are for each Å² that the layer has in the crystal.", "The layer's values leave out spin–orbit coupling.", "The shortest contact between the crystal's layers is Te–Te.", "The layer was relaxed with about 14 Å of vacuum between its images, keeping its symmetry, and wasn't tested for distortions or unstable vibrations. Its cell is converged to about 0.3% by its stress, with any steps made between relaxations in fixed cells.", "The space group and the ground state are the bulk crystal's, as are the sizes of the errors in the later notes, though their warnings about the method hold for the layer too."], "caution": "Some of these results are doubtful; see the notes after them.", "structure": {"free_layer": {"layer_group_in_its_standard_setting": "p2/m11", "cell": {"a": 3.715, "b": 6.565, "gamma": 90.0}, "columns": ["element", "x", "y", "height_Å"], "atoms": [["Ni", 0.0, 0.0, 0.0], ["Ge", 0.5, 0.5, 0.0], ["Te", 0.0, 0.6965, -1.619], ["Te", 0.5, 0.1455, -1.517], ["Te", 0.5, 0.8545, 1.517], ["Te", 0.0, 0.3035, 1.619]], "relaxed_in": "r²SCAN+rVV10"}, "bulk_crystal": {"cell": {"a": 6.37, "b": 3.872, "c": 6.654, "beta": 110.89}, "sites": [["Ni", "1a", 0, 0, 0], ["Ge", "1f", 0, 0.5, 0.5], ["Te", "2m", 0.2621, 0, 0.7798], ["Te", "2n", 0.2434, 0.5, 0.2266]], "relaxed_in": "r²SCAN+rVV10", "starting_structure": "a calculated one from the Alexandria database"}}, "values": {"exfoliation_energy_meV_per_Å2": 24.5, "exfoliation_energy_meV_per_atom": 105, "exfoliation_energy_from_a_better_stacking_meV_per_Å2": 30.1, "layer_band_gap_eV": 0.0, "layer_states_at_fermi_level_per_eV_per_atom": 0.59, "layer_work_function_eV": 4.94, "layer_magnetic_order": "none", "layer_thickness_between_outermost_nuclei_Å": 3.24, "layer_strain_when_freed_percent": {"least": -4.0, "greatest": -1.3}, "layer_spacing_in_the_crystal_Å": 5.95, "shortest_contact_between_layers_Å": 3.38}, "ground_state": {"method": "r²SCAN+rVV10", "program": "dft", "energy_above_hull_meV_per_atom": 88, "magnetic_order": "none"}, "notes_on_the_results": {"notes": ["By an estimate from runs of rigid layers, the crystal would gain 5.6 meV/Å² by sliding its layers to another stacking."]}, "run_times": {"this_property": ["r²SCAN+rVV10 single point, 11 runs (6 atoms): from 9 s (126 k-points, spin-polarised, cell with vacuum) to 47 s (1,386 k-points) on 16 vCPUs, summing to 3.5 min.", "r²SCAN+rVV10 single point, 2 runs (6 atoms, cell with vacuum): 27 s (135 k-points) and 39 s (126 k-points) on 4 vCPUs (Intel Xeon).", "r²SCAN+rVV10 relaxation in a fixed cell, 8 runs (6 atoms, 126 k-points, cell with vacuum): from 8 s (5 steps) to 17 s (4 steps) on 16 vCPUs, summing to 86 s.", "r²SCAN+rVV10 single point with band energies (6 atoms, 135 k-points, bands at 176 k-points, cell with vacuum): 12 s on 16 vCPUs (AMD EPYC).", "Together these used 87 vCPU-minutes."]}}